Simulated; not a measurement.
{"formula": "YOs4P12", "space_group": "Im-3", "property": "orbital make-up of the electronic states", "method": {"name": "r²SCAN, with Löwdin's projections of the states", "program": "our DFT code", "known_error": "In our tests on 61 crystals, our DFT code and VASP agreed within 0.05 eV on a centre and 1 point on a share nine times in ten, but another choice of orbitals often changes a share by 10 to 60% of itself, and typically moves a centre by 0.1 eV, or by 0.3 for an early metal's d and 0.7 for a metal's p."}, "notes": ["Our DFT code projects the states on free atoms' orbitals, made orthogonal by Löwdin's method, and our own script averages over energy, so counts and shares are approximate.", "A shell's centre is the mean energy of the middle 80% of its filled states, over all its element's atoms, and its marks are the means around their 10% and 90% points. Its count includes its share of the bonds, so a formally empty shell has one too.", "Energies are from the Fermi level, and states are counted down to −12 eV, or −17 for Y 4d and P 3p. A shell may have gaps between its marks, so its centre is a mean and needn't be a level. Weight in a distant band can pull a mark far out, and the centre too.", "Densities of states are of both spins, and are converged to about 5%, except beside narrow peaks and in dips. Those at the Fermi level are averaged over about 0.1 eV, so beside a steep edge they take in its tail.", "The rest of the states lies in shells that aren't named, such as most elements' outer s, or in no orbital, as between the atoms. Most metals' empty p shells aren't projected on, so their neighbours' counts and shares take in part of that weight.", "The d shell of Y is wide enough to take in part of the neighbours' states, so its weight in the filled states and at the Fermi level can be too high.", "These states are calculated without spin–orbit coupling, which would split Os 5d."], "structure": {"cell": {"a": 8.08}, "sites": [["Y", "2a", 0, 0, 0], ["Os", "8c", 0.25, 0.25, 0.25], ["P", "24g", 0, 0.1423, 0.3564]], "relaxed_in": "r²SCAN", "starting_structure": "a calculated one from the Materials Cloud three-dimensional crystals database, as copied in the data set Massive Atomic Diversity"}, "values": {"filled_shells": {"Y 4d": {"electrons_per_atom": 1.9, "centre_eV": -3.79, "lower_mark_eV": null, "upper_mark_eV": -0.6}, "Os 5d": {"electrons_per_atom": 7.2, "centre_eV": -2.48, "lower_mark_eV": -6.2, "upper_mark_eV": -0.5}, "P 3p": {"electrons_per_atom": 3.4, "centre_eV": -3.96, "lower_mark_eV": -8.7, "upper_mark_eV": -0.8}}, "states_at_the_fermi_level_per_eV_per_atom": 0.26, "mean_states_per_eV_per_atom_in_ranges_from_the_fermi_level": {"−1.5 to 0 eV": 0.8, "−0.3 to 0 eV": 0.35, "0 to 0.3 eV": 0.14, "0 to 1.5 eV": 0.079}, "shares_at_the_fermi_level_percent": {"P 3p": 60, "Os 5d": 28, "Y 4d": 2, "the rest": 10}, "states_at_the_fermi_level_per_eV_per_atom_of_its_element": {"Y 4d": 0.086, "Os 5d": 0.31, "P 3p": 0.23}}, "ground_state": {"method": "r²SCAN", "program": "our DFT code", "energy_above_hull_meV_per_atom": 48, "magnetic_order": "none"}, "notes_on_the_results": {"notes": ["Part of Y 4d lies far down, among the s bands, which pull its lower mark down to −10.6 eV, so that isn't given as a value.", "Within 1.5 eV of the Fermi level the density of states, per eV and atom and averaged over about 0.1 eV, is highest (1.02) at −0.40 eV. Within 1.5 eV of the Fermi level it is lowest (0.007) at +1.15 eV."]}, "run_times": {"this_property": ["Our DFT code, r²SCAN single point with density of states (17 atoms, 6×6×6 k-mesh, 12×12×12 k-mesh for the density of states): 17 s on 16 vCPUs (AMD EPYC)."]}}